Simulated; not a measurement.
{"formula": "RbGe3TaO9", "space_group": "P-6c2", "property": "electronic permittivity and Born charges", "method": {"name": "HSE06 perturbation theory, with the ions held, on the structure from r²SCAN", "program": "dft", "known_error": "In our tests of HSE06 on 19 crystals without moments, the electronic permittivity was typically 2% from the measured one, and at worst 35% too low."}, "notes": ["The indices and the reflectance, at normal incidence, hold well below the gap and above the vibrations, and the polarisability is by Clausius and Mossotti's relation. A single permittivity is a mean over directions, and the single index and the reflectance follow from the mean electronic permittivity. The principal indices are listed lowest first, and the birefringence is their spread.", "Tensors have x along a and y in the plane of a and b, and a Born tensor is that of the atom at its site's listed position, with a row for each direction of the field. An element's sites are numbered in the structure's order.", "The structure's stability wasn't tested in HSE06.", "The values leave out spin–orbit coupling.", "The remaining notes are on the crystal's structure and ground state.", "In a wide-gap oxide of Ti, V, Nb, Ta, Mo or W, the gap in r²SCAN is typically 0 to 15% below the measured edge of absorption, by our tests."], "structure": {"cell": {"a": 7.071, "c": 10.194}, "sites": [["Rb", "2a", 0, 0, 0], ["Ge", "6k", 0.4539, 0.0441, 0.25], ["Ta", "2c", "1/3", "2/3", 0], ["O", "6k", 0.4031, 0.2641, 0.25], ["O", "12l", 0.1059, 0.4355, 0.1104]], "relaxed_in": "r²SCAN", "starting_structure": "a measured one from the Crystallography Open Database"}, "values": {"electronic_permittivity": 2.89, "refractive_index": 1.7, "principal_refractive_indices": [1.68, 1.68, 1.74], "birefringence": 0.059, "reflectance_below_the_gap": 0.067, "electronic_polarisability_Å3_per_formula_unit": 20.4, "electronic_permittivity_tensor": [[2.82, 0, 0], [0, 2.82, 0], [0, 0, 3.03]], "born_charges_e": [{"site": "Rb", "mean": 1.28, "tensor": [[1.39, 0, 0], [0, 1.39, 0], [0, 0, 1.06]]}, {"site": "Ge", "mean": 3.61, "tensor": [[2.87, -0.24, 0], [0.38, 4.29, 0], [0, 0, 3.67]]}, {"site": "Ta", "mean": 6.49, "tensor": [[5.84, 0, 0], [0, 5.84, 0], [0, 0, 7.8]]}, {"site": "O1", "mean": -1.81, "tensor": [[-1.47, 0.74, 0], [0.46, -2.84, 0], [0, 0, -1.11]]}, {"site": "O2", "mean": -2.2, "tensor": [[-1.83, -0.73, 0.96], [-0.71, -2.0, 0.81], [1.07, 1.08, -2.76]]}]}, "ground_state": {"method": "r²SCAN", "program": "dft", "energy_above_hull_meV_per_atom": 7, "magnetic_order": "none"}, "run_times": {"this_property": ["HSE06 single point (28 atoms, 2×2×2 k-mesh): 15 s on 16 vCPUs (Intel Xeon).", "HSE06 DFPT permittivity and Born charges with their ground state (28 atoms, 2×2×2 k-mesh, further k-points of its own for the field's response): 1.7 min on 16 vCPUs (Intel Xeon).", "Together these used 32 vCPU-minutes."]}}